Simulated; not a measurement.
{"formula": "Ti3NiSi3", "space_group": "C2/m", "property": "plasma frequency and Fermi velocity", "method": {"name": "r²SCAN", "program": "The DFT code and BoltzTraP2 26.3.1", "known_error": "In our tests on 28 metals, its plasma frequencies missed the measured ones by 13% in the median and were mostly too high, most of all in the magnets Fe and FeSn, at 1.7 and 2.6 times the measured."}, "notes": ["BoltzTraP2 interpolated the bands from 853 irreducible k-points. The sums over the Fermi surface are at 300 K, without spin–orbit coupling. The plasma frequency is Drude's, unscreened. All electrons are taken to have one mean free path λ, which isn't calculated. Correlations that make electrons heavier are left out."], "structure": {"cell": {"a": 9.362, "b": 3.668, "c": 12.231, "beta": 109.61}, "sites": [["Ti", "4i", 0.0172, 0, 0.3772], ["Ti", "4i", 0.1039, 0, 0.9198], ["Ti", "4i", 0.2437, 0, 0.2263], ["Ni", "4i", 0.2656, 0, 0.6039], ["Si", "4i", 0.3665, 0, 0.4547], ["Si", "4i", 0.3805, 0, 0.9245], ["Si", "4i", 0.4736, 0, 0.7661]], "relaxed_in": "r²SCAN", "starting_structure": "a calculated one from the Alexandria database"}, "values": {"plasma_frequency_eV": 2.25, "rms_fermi_velocity_1e5_m_per_s": 2.2, "resistivity_times_mean_free_path_1e-16_ohm_m2": 22.7, "lowest_plasma_frequency_eV": 2.01, "highest_plasma_frequency_eV": 2.5, "resistivity_times_mean_free_path_along_best_axis_1e-16_ohm_m2": 20.3, "resistivity_times_mean_free_path_along_worst_axis_1e-16_ohm_m2": 24.9}, "ground_state": {"method": "r²SCAN", "program": "dft", "energy_above_hull_meV_per_atom": 28, "magnetic_order": "none"}, "notes_on_the_results": {"notes": ["The plasma frequency is 2.50 eV at 16° from [10−1], 2.23 along [101] and 2.01 along b, with a root mean square of 2.25. On their own k-mesh, these sums have 0.57 states per eV and atom at the Fermi level.", "The resistivity times λ is 20.3 × 10⁻¹⁶ Ω m² at 18° from a, 23.6 at 18° from the normal to the ab plane and 24.9 along b, with a harmonic mean of 22.7."]}, "run_times": {"this_property": ["r²SCAN single point with band energies, 5 runs (14 atoms, 288 k-points): from 14 s (bands at 320 k-points) to 29 s (bands at 853 k-points) on 16 vCPUs (AMD EPYC), summing to 1.7 min.", "BoltzTraP2, band interpolation and Boltzmann transport, 3 runs (14 atoms): from 3 s (7 bands, 121 irreducible k-points) to 5 s (8 bands, 853 irreducible k-points) on 4 vCPUs (AMD EPYC), summing to 12 s.", "Together these used 28 vCPU-minutes."]}}